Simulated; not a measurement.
{"series": "the step the N vacancy + H₂ → 2 H on its cations, in a cell of charge +1, at the N vacancy of GaN in a stack of SiO₂ on the polar faces of GaN, by its depth at interface 1, the Ga face, (0001), of GaN under SiO₂", "what_changes": "its depth, and with it the local bonds and strain, which differ from site to site", "about": "These values are gathered from the members' own records, and the series may have further members that aren't given here. A pair of members is compared in the methods that have both. The methods disagree on it if two put it in opposite orders, each by more than any stated margin, and it's otherwise too close to tell if one is within that margin. Signs are counted likewise. A percentage is null where the mean size is within the margin. Agreement between methods doesn't show that they're right.", "quantities": [{"quantity": "the barrier from the start, in eV", "methods_and_checks": ["Plane-wave PAW DFT, with waves that fade out about a cutoff of 510 eV and end at 561, the one k-point (¼, ¼, ¼) and 0.01 eV of Gaussian smearing. A learned potential proposed each route, and r²SCAN and HSE06 each relaxed its ends and its elastic band, unless a member's note says otherwise. The other hybrids are single points on HSE06's path, and the other functionals on r²SCAN's. Each member has its own lowest route, so the partner atoms can differ, as well as what the series changes. A route has a start and an end. Each is this route's own local minimum, with the reactants or the products side by side, and their lowest form can lie well under it. Against 10 measured activation energies of H₂'s reaction with dangling bonds and of the H's loss, with zero-point terms, HSE06 was 0.35 eV off on average (16% of their size). That missed our marks, but beat predicting no change between like cases. The others' mean misses were: HISS 0.36 eV (17%), r²SCAN 0.39 eV (18%). At the Si and Ge of a channel, its barriers counted from H₂ in the gas were on average 0.33 eV too low (21%), and its energies to free an H atom 0.48 eV too high (18%). Some of the measured barriers count from H₂ dissolved in the oxide, which could move that first error by 0.1 eV (6%) either way. Those are all in Si, SiGe, SiC or SiO₂, and no other material's, passivant's or step's energy was checked."], "members": [{"member": "at a depth of 1.3 Å (N133, which was bonded to four Ga)", "HSE06": 1.34, "HISS": 1.48, "r²SCAN": 1.26}, {"member": "at a depth of 3.9 Å (N101, which was bonded to four Ga)", "note": "In HSE06 and r²SCAN the start's H₂ is stretched, so it is bound to the site and not free. In r²SCAN another route's end, with the products placed otherwise, lies 0.10 eV under this one's, so the barrier from there is that much higher.", "HSE06": 0.1, "HISS": 0.13, "r²SCAN": 0.05}, {"member": "at a depth of 6.5 Å (N68, which was bonded to four Ga)", "note": "In HSE06 and r²SCAN the start's H₂ is stretched, so it is bound to the site and not free.", "HSE06": 0.12, "HISS": 0.15, "r²SCAN": 0.07}], "agreement": {"margin": 0.05, "all methods": {"on_each_member's_sign": {"agree": 2, "disagree": 0, "too_close_to_tell": 1}, "on_each_pair's_order": {"agree": 2, "disagree": 0, "too_close_to_tell": 1}}, "HISS against HSE06": {"on_each_member's_sign": {"agree": 3, "disagree": 0}, "on_each_pair's_order": {"agree": 2, "disagree": 0, "too_close_to_tell": 1}, "mean_difference": 0.0667, "mean_absolute_difference_as_percent_of_the_mean_size": 12.8, "mean_absolute_difference_in_changes_between_members_as_percent_of_their_mean_size": 8.9}, "r²SCAN against HSE06": {"on_each_member's_sign": {"agree": 2, "disagree": 0, "too_close_to_tell": 1}, "on_each_pair's_order": {"agree": 2, "disagree": 0, "too_close_to_tell": 1}, "mean_difference": -0.06, "mean_absolute_difference_as_percent_of_the_mean_size": 11.5, "mean_absolute_difference_in_changes_between_members_as_percent_of_their_mean_size": 2.4}}}, {"quantity": "the reverse barrier, in eV", "methods_and_checks": ["Plane-wave PAW DFT, with waves that fade out about a cutoff of 510 eV and end at 561, the one k-point (¼, ¼, ¼) and 0.01 eV of Gaussian smearing. A learned potential proposed each route, and r²SCAN and HSE06 each relaxed its ends and its elastic band, unless a member's note says otherwise. The other hybrids are single points on HSE06's path, and the other functionals on r²SCAN's. Each member has its own lowest route, so the partner atoms can differ, as well as what the series changes. A route has a start and an end. Each is this route's own local minimum, with the reactants or the products side by side, and their lowest form can lie well under it. Against 10 measured activation energies of H₂'s reaction with dangling bonds and of the H's loss, with zero-point terms, HSE06 was 0.35 eV off on average (16% of their size). That missed our marks, but beat predicting no change between like cases. The others' mean misses were: HISS 0.36 eV (17%), r²SCAN 0.39 eV (18%). At the Si and Ge of a channel, its barriers counted from H₂ in the gas were on average 0.33 eV too low (21%), and its energies to free an H atom 0.48 eV too high (18%). Some of the measured barriers count from H₂ dissolved in the oxide, which could move that first error by 0.1 eV (6%) either way. Those are all in Si, SiGe, SiC or SiO₂, and no other material's, passivant's or step's energy was checked."], "members": [{"member": "at a depth of 1.3 Å (N133, which was bonded to four Ga)", "HSE06": 1.92, "HISS": 2.22, "r²SCAN": 1.87}, {"member": "at a depth of 3.9 Å (N101, which was bonded to four Ga)", "note": "In HSE06 and r²SCAN the start's H₂ is stretched, so it is bound to the site and not free. In r²SCAN another route's end, with the products placed otherwise, lies 0.10 eV under this one's, so the barrier from there is that much higher.", "HSE06": 1.93, "HISS": 2.22, "r²SCAN": 1.92}, {"member": "at a depth of 6.5 Å (N68, which was bonded to four Ga)", "note": "In HSE06 and r²SCAN the start's H₂ is stretched, so it is bound to the site and not free.", "HSE06": 1.88, "HISS": 2.2, "r²SCAN": 1.87}], "agreement": {"margin": 0.05, "all methods": {"on_each_member's_sign": {"agree": 3, "disagree": 0}, "on_each_pair's_order": {"agree": 0, "disagree": 0, "too_close_to_tell": 3}}, "HISS against HSE06": {"on_each_member's_sign": {"agree": 3, "disagree": 0}, "on_each_pair's_order": {"agree": 0, "disagree": 0, "too_close_to_tell": 3}, "mean_difference": 0.303, "mean_absolute_difference_as_percent_of_the_mean_size": 15.9, "mean_absolute_difference_in_changes_between_members_as_percent_of_their_mean_size": null}, "r²SCAN against HSE06": {"on_each_member's_sign": {"agree": 3, "disagree": 0}, "on_each_pair's_order": {"agree": 0, "disagree": 0, "too_close_to_tell": 3}, "mean_difference": -0.0233, "mean_absolute_difference_as_percent_of_the_mean_size": 1.2, "mean_absolute_difference_in_changes_between_members_as_percent_of_their_mean_size": null}}}, {"quantity": "the reaction energy, in eV", "methods_and_checks": ["Plane-wave PAW DFT, with waves that fade out about a cutoff of 510 eV and end at 561, the one k-point (¼, ¼, ¼) and 0.01 eV of Gaussian smearing. A learned potential proposed each route, and r²SCAN and HSE06 each relaxed its ends and its elastic band, unless a member's note says otherwise. The other hybrids are single points on HSE06's path, and the other functionals on r²SCAN's. Each member has its own lowest route, so the partner atoms can differ, as well as what the series changes. A route has a start and an end. Each is this route's own local minimum, with the reactants or the products side by side, and their lowest form can lie well under it. Against 10 measured activation energies of H₂'s reaction with dangling bonds and of the H's loss, with zero-point terms, HSE06 was 0.35 eV off on average (16% of their size). That missed our marks, but beat predicting no change between like cases. The others' mean misses were: HISS 0.36 eV (17%), r²SCAN 0.39 eV (18%). At the Si and Ge of a channel, its barriers counted from H₂ in the gas were on average 0.33 eV too low (21%), and its energies to free an H atom 0.48 eV too high (18%). Some of the measured barriers count from H₂ dissolved in the oxide, which could move that first error by 0.1 eV (6%) either way. Those are all in Si, SiGe, SiC or SiO₂, and no other material's, passivant's or step's energy was checked."], "members": [{"member": "at a depth of 1.3 Å (N133, which was bonded to four Ga)", "HSE06": -0.59, "HISS": -0.74, "r²SCAN": -0.61}, {"member": "at a depth of 3.9 Å (N101, which was bonded to four Ga)", "note": "In HSE06 and r²SCAN the start's H₂ is stretched, so it is bound to the site and not free. In r²SCAN another route's end, with the products placed otherwise, lies 0.10 eV under this one's, so the barrier from there is that much higher.", "HSE06": -1.83, "HISS": -2.1, "r²SCAN": -1.87}, {"member": "at a depth of 6.5 Å (N68, which was bonded to four Ga)", "note": "In HSE06 and r²SCAN the start's H₂ is stretched, so it is bound to the site and not free.", "HSE06": -1.76, "HISS": -2.06, "r²SCAN": -1.8}], "agreement": {"margin": 0.05, "all methods": {"on_each_member's_sign": {"agree": 3, "disagree": 0}, "on_each_pair's_order": {"agree": 2, "disagree": 0, "too_close_to_tell": 1}}, "HISS against HSE06": {"on_each_member's_sign": {"agree": 3, "disagree": 0}, "on_each_pair's_order": {"agree": 2, "disagree": 0, "too_close_to_tell": 1}, "mean_difference": -0.24, "mean_absolute_difference_as_percent_of_the_mean_size": 17.2, "mean_absolute_difference_in_changes_between_members_as_percent_of_their_mean_size": 12.1}, "r²SCAN against HSE06": {"on_each_member's_sign": {"agree": 3, "disagree": 0}, "on_each_pair's_order": {"agree": 3, "disagree": 0}, "mean_difference": -0.0333, "mean_absolute_difference_as_percent_of_the_mean_size": 2.4, "mean_absolute_difference_in_changes_between_members_as_percent_of_their_mean_size": 1.6}}}]}